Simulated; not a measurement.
{"formula": "C4H4Br4O4Pb3", "space_group": "Pbcn", "property": "Bader charges", "method": {"name": "r²SCAN+rVV10, with Bader's analysis of the density", "program": "our DFT code", "known_error": "In our tests on over 100 crystals, our DFT code's and VASP's mean charges of an element differed by 0.01 e in the median, and by about 0.3 e at most, in perchlorates, where our DFT code's match a calculation with all the electrons."}, "notes": ["Sites are numbered by element in the order of the structure's list, and are given only where an element's atoms differ by 0.05 e or more.", "A Bader charge is not an oxidation state: in a salt it's usually smaller, and in an alloy it also counts how the atoms share the space.", "Our own script averages the atoms' charges, and gives any maximum of the density on a bond between two like atoms of a non-metal or metalloid to those atoms.", "The values leave out spin–orbit coupling.", "The remaining notes are on the crystal's structure and ground state.", "The gap in r²SCAN+rVV10 is typically 20 to 30% too narrow, by our tests.", "With spin–orbit coupling a gap in r²SCAN+rVV10 is usually too narrow, so it needn't be nearer the real one than the gap without."], "caution": "The crystal's structure or ground state is in some doubt; see the notes after the results.", "structure": {"cell": {"a": 8.142, "b": 14.698, "c": 10.666}, "sites": [["Pb", "4c", 0, 0.015, 0.25], ["Pb", "8d", 0.1343, 0.2489, 0.5583], ["H", "8d", 0.0811, 0.4658, 0.3798], ["H", "8d", 0.0918, 0.4672, 0.6625], ["C", "8d", 0.0266, 0.4693, 0.1809], ["C", "8d", 0.1396, 0.3912, 0.152], ["O", "8d", 0.0838, 0.3191, 0.1044], ["O", "8d", 0.2077, 0.1014, 0.6758], ["Br", "8d", 0.1363, 0.0963, 0.989], ["Br", "8d", 0.2378, 0.3337, 0.8234]], "relaxed_in": "r²SCAN+rVV10", "starting_structure": "a measured one from the Crystallography Open Database"}, "values": {"mean_charges_e": {"Pb": 1.35, "H": 0.05, "C": 0.83, "O": -1.27, "Br": -0.63}, "charges_of_unlike_sites_e": {"C1": 0.0, "C2": 1.67}, "mean_basin_volumes_Å3": {"Pb": 23.5, "H": 5.8, "C": 6.8, "O": 15.3, "Br": 34.2}}, "ground_state": {"method": "r²SCAN+rVV10", "program": "our DFT code", "energy_above_hull_meV_per_atom": 74, "magnetic_order": "none"}, "notes_on_the_results": {"notes": ["The remaining notes are on the crystal's structure and ground state.", "The ground state's band edges weren't searched for again with spin–orbit coupling, so its gap with that may be too wide."]}, "run_times": {"this_property": ["Our DFT code, r²SCAN+rVV10 single point with Bader charges (76 atoms, 36 k-points): 67 s on 16 vCPUs (AMD EPYC)."]}}